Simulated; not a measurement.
{"subject": "A step of wet etching: the Ge–H bond of GeH(GeH₃)₂–H, attacked in water by peracetic acid with HF, as an oxidant, with 3 further water molecules", "context": "The cluster is a free molecule that stands for one site of germanium, with no lattice to hold it. The etchant is met in mixtures of HF, H₂O₂ and acetic acid. Clusters and etchants are crossed systematically, so this needn't be a workable etch, and one step's rate isn't a film's etch rate.", "cluster_smiles": "[GeH3][GeH:1]([GeH3])[H:2]", "etchant_smiles": "[OH:3][O:4]C(C)=O.F", "numbered_atoms": "1 is the centre, 2 leaves it, and 3 or an atom like it attacks, and parts from 4. Protons on N, O, S and halogens are free to move, so the names are of the starting forms.", "total_charge": 0, "method": {"search": "A learned potential (OrbMol-v2), with a correction for the solvent that we fitted to DFT, searched at random for the complexes, intermediates and saddles, with protons passing directly or by way of the other molecules. It kept only paths on which the named etchant breaks the named bond, though a water may bind the centre too, and which leave the cluster's other bonds whole. So an attack by another of the molecules, on another bond or on a capping group may be faster. Most of that search ran on a quicker network that we taught to copy the potential, which then refined the lowest. All structures are closed shells, so no path by way of radicals, or of the solid's own electrons and holes, was searched.", "structures_and_vibrations": "B3LYP-D4 in PySCF, in a C-PCM continuum of water with SMD's radii (but at least 2 Å for metals), then converged the lowest candidates, followed each saddle downhill to both its ends by relaxations in short steps, and gave the vibrations, by differences of its forces. Its basis is def2-SVP on H to F, and def2-TZVP on heavier atoms without the main groups' f functions, with diffuse functions on N, chalcogens and halogens. Every structure, vibration and energy here is from DFT or beyond. ", "energies": "Final energies are single points by PySCF, in the def2-TZVPD basis with density fitting, in SMD's continuum of water at 25 °C, with SMD18's radii for Br and I and at least 2 Å for each metal. Elements past Kr have def2's scalar-relativistic core potentials, and there is no other relativity, no spin–orbit coupling and no counterpoise correction. The second continuum is C-PCM, with 1.2 times the van der Waals radii (1.32 Å for H, and at least 2.4 Å for metals) and no surface tensions. The values in a vacuum are on the same structures. There most ions with two or more negative charges don't bind their last electrons, which only the basis holds in. CCSD(T) is a composite estimate of its basis limit in a vacuum, with ωB97M-V's solvation energy added: Hartree–Fock in quadruple zeta, MP2's correlation extrapolated from triple and quadruple zeta (both by PySCF), and Psi4's DLPNO-CCSD(T) less its local MP2 in triple zeta, with its normal cut-offs, but for a tight one on pairs and looser ones on triples. The bases are jun-cc-pV(n+d)Z for H, B to F and Al to Cl, cc-pwCVnZ for the d block, and aug-cc-pwCVnZ less its highest diffuse shell for the heavier p block, with core potentials from Cu on. The d block's outer cores and the heavier p block's d shells are correlated, and other cores are frozen. On 14 small reactions of ours, the local approximation was 0.014 eV (0.6% of their mean size) from canonical CCSD(T) on average, and at most 0.04 eV (3%), and bound every complex a little too weakly.", "charges_and_bond_orders": "Charges, Wiberg's bond orders (both in intrinsic atomic orbitals) and frontier levels are ωB97M-V's in SMD. Atoms are numbered by their lines in that point's own structure, and angles are in degrees.", "free_energies": "A free energy adds to each method's energy the zero-point and thermal terms of a rigid rotor and harmonic oscillator, with Grimme's free-rotor entropy for soft modes, at 1 mol/L. Each state is the lowest arrangement that was found for it, with no symmetry number or entropy of conformers, so values are for one bond. Changes of conformer and of hydrogen bonds, the moves of protons away from an intermediate's centre or within the reactants' and products' complexes, and a metal's uptake of water are all taken to be fast.", "barriers_and_rates": "The barrier is the largest rise in free energy along the path, from the separate reactants, their complex, or any intermediate that is reached before that rise's top. B3LYP-D4, with estimated thermal terms, judges which minima off the path are so reached. But where such a minimum seemed deep enough to raise the barrier, and its way in lay within about 30 kJ/mol of that top, ωB97M-V at 25 °C settles it for all methods. Every method's barrier is along the path that is lowest by ωB97M-V, which needn't be its own lowest. Rates are Eyring's, with no tunnelling or recrossing. The continuum is that of pure water at 25 °C at every temperature, which is a rough stand-in for a hot or concentrated bath, and its own entropy is counted in the energy. Bringing molecules together costs a gas's entropy here, so a barrier from the separate reactants probably grows too fast with temperature, by roughly 15 kJ/mol in 100 K, and these rates give no reliable activation energy."}, "known_errors": "These calculations missed their check against measurements, in every method. On 31 measured rates of molecules in water, ωB97M-V's barriers are 13 kJ/mol (17%) off on average, which is over a hundredfold in rate. It orders 49 of 53 clearly different pairs of molecules' rates rightly, but its differences are about as far off as the measured ones are large. Against 19 etch rates of Si, Ge and their compounds, each taken as one site's barrier, it's 27 kJ/mol (30%) off, and orders only 16 of 21 clear pairs rightly, so it doesn't predict selectivities. Its 22 activation energies are 30 kJ/mol (51%) too low on average. No molecule tested an oxidation, fluoride's attack on Si, or any bond of Si or Ge but Si–O, and nothing tested HfO₂, ZrO₂, a low-k film or any III–V compound but AlN. For bonds of Ge, ωB97M-V rightly makes SiGe slower than Si in TMAH, but with a barrier 40 kJ/mol (46%) too high. That of Ge in H₂O₂ is 57 (83%) too high, which wrongly makes it slower than Si there, though it really etches far faster. In our oxidations by peroxides, ωB97M-V is on average 14 kJ/mol (about 12% of the barrier) above CCSD(T) at 100 highest saddles whose O–O is over 1.7 Å, by up to 49, but on average level with it at 292 shorter ones. So a barrier with a long O–O is probably too high, and its choice between two mechanisms with unlike O–O lengths is unreliable. The products' complex is the lowest oxidised form that was found, which may lie further steps beyond the last saddle. In our own tests, three new searches in place of the one, with an earlier and less thorough way of following them up, moved 102 barriers by 4 kJ/mol (6%) on average, 13 of them by over 10, and by at most 26. Converging and vibrating the structures again in a triple-zeta basis on every atom moved 21 smaller cases' barriers by 1.2 kJ/mol (1.4%) on average, and by at most 4. The forces leave out the grid's response. Adding it, on a finer grid, moved 34 structures' free energies by 0.3 kJ/mol on average (0.4% of a typical barrier), and by at most 3.", "separate_reactants": {"about": "The zero of every level is the cluster alone at 1 mol/L, and the etchant together with its waters at 1 mol/L, each in the continuum. That leaves out the coming together of C₂H₄O₃ and HF from a dilute bath, whose free energy is +7 kJ/mol by ωB97M-V at 1 mol/L, from three waters round each.", "cluster": {"centre": "Ge2", "centre's_charge": 0.15, "centre's_neighbours": [{"atoms": "Ge2–H7", "group": "H, which leaves", "length_ang": 1.546, "bond_order": 0.97, "charge": -0.08}, {"atoms": "Ge2–Ge1", "group": "GeH₃", "length_ang": 2.437, "bond_order": 0.99, "charge": 0.28, "angle_from_the_leaving_atom": 110}, {"atoms": "Ge2–Ge3", "group": "GeH₃", "length_ang": 2.437, "bond_order": 0.99, "charge": 0.28, "angle_from_the_leaving_atom": 110}, {"atoms": "Ge2–H8", "group": "H", "length_ang": 1.546, "bond_order": 0.97, "charge": -0.08, "angle_from_the_leaving_atom": 107}], "highest_filled_eV": -9.348, "lowest_empty_eV": 1.337}, "etchant_with_its_waters": {"molecules": "C₂H₄O₃ + HF + 3 H₂O", "highest_filled_eV": -11.069}}, "mechanism": "oxidation in one step", "lowest_path_found": [{"point": "the reactants' complex", "molecules": "C₂H₄O₃ + Ge₃H₈ + HF + 3 H₂O", "free_energy_at_25_C_kJ_per_mol": {"ωB97M-V": 20.3, "PBE0-D3(BJ)": 19.1, "r²SCAN-D4": 24.0, "LC-ωPBE-D3(BJ)": 15.6, "ωB97M-V in C-PCM": 40.9}, "energy_without_thermal_terms_by_ωB97M-V_kJ_per_mol": -34.3, "centre": "Ge2", "centre's_charge": 0.13, "centre's_neighbours": [{"atoms": "Ge2–H4", "group": "H, which leaves", "length_ang": 1.546, "bond_order": 0.97, "charge": -0.07}, {"atoms": "Ge2–Ge1", "group": "GeH₃", "length_ang": 2.435, "bond_order": 1.0, "charge": 0.27, "angle_from_the_leaving_atom": 109}, {"atoms": "Ge2–Ge3", "group": "GeH₃", "length_ang": 2.435, "bond_order": 1.0, "charge": 0.27, "angle_from_the_leaving_atom": 109}, {"atoms": "Ge2–H17", "group": "H", "length_ang": 1.538, "bond_order": 0.96, "charge": -0.08, "angle_from_the_leaving_atom": 107}]}, {"point": "saddle 1", "what": "Between the two ends of its descents, Ge2–O5 forms, H4–O5 forms, Ge2–H4 breaks and O5–O6 breaks.", "unstable_mode_per_cm": "781i", "that_mode_mostly_changes": ["H4–O5", "Ge2–H4"], "free_energy_at_25_C_kJ_per_mol": {"ωB97M-V": 123.4, "PBE0-D3(BJ)": 91.7, "r²SCAN-D4": 62.9, "LC-ωPBE-D3(BJ)": 139.0, "ωB97M-V in C-PCM": 145.6}, "energy_without_thermal_terms_by_ωB97M-V_kJ_per_mol": 78.0, "centre": "Ge2", "centre's_charge": 0.19, "centre's_neighbours": [{"atoms": "Ge2–H4", "group": "H, which leaves", "length_ang": 1.632, "bond_order": 0.69, "charge": 0.01}, {"atoms": "Ge2–Ge1", "group": "GeH₃", "length_ang": 2.44, "bond_order": 0.98, "charge": 0.29, "angle_from_the_leaving_atom": 105}, {"atoms": "Ge2–Ge3", "group": "GeH₃", "length_ang": 2.436, "bond_order": 0.99, "charge": 0.29, "angle_from_the_leaving_atom": 109}, {"atoms": "Ge2–O5", "group": "OH(O)", "length_ang": 3.006, "bond_order": 0.11, "charge": -0.43, "hydrogen_bonds_accepted": 0, "angle_from_the_leaving_atom": 9}, {"atoms": "Ge2–H17", "group": "H", "length_ang": 1.545, "bond_order": 0.96, "charge": -0.06, "angle_from_the_leaving_atom": 104}], "other_changing_bonds": [{"atoms": "H4–O5", "length_ang": 1.416, "bond_order": 0.25}, {"atoms": "O5–O6", "length_ang": 1.728, "bond_order": 0.65}], "other_imaginary_modes_counted_as_real_per_cm": ["27i"]}, {"point": "the products' complex", "molecules": "Ge₃H₈O + C₂H₄O₂ + HF + 3 H₂O", "free_energy_at_25_C_kJ_per_mol": {"ωB97M-V": -341.4, "PBE0-D3(BJ)": -344.4, "r²SCAN-D4": -336.1, "LC-ωPBE-D3(BJ)": -348.6, "ωB97M-V in C-PCM": -333.0}, "energy_without_thermal_terms_by_ωB97M-V_kJ_per_mol": -398.0, "centre": "Ge2", "centre's_charge": 0.55, "centre's_neighbours": [{"atoms": "Ge2–H4", "group": "H(O), which leaves", "length_ang": 2.866, "bond_order": 0, "charge": 0.39}, {"atoms": "Ge2–Ge1", "group": "GeH₃", "length_ang": 2.437, "bond_order": 0.98, "charge": 0.28}, {"atoms": "Ge2–Ge3", "group": "GeH₃", "length_ang": 2.44, "bond_order": 0.97, "charge": 0.27}, {"atoms": "Ge2–O5", "group": "OH", "length_ang": 1.858, "bond_order": 0.69, "charge": -0.8, "hydrogen_bonds_accepted": 1}, {"atoms": "Ge2–H17", "group": "H", "length_ang": 1.546, "bond_order": 0.94, "charge": -0.09}]}], "barrier": {"at_25_C_kJ_per_mol": {"ωB97M-V": 123.4, "PBE0-D3(BJ)": 91.7, "r²SCAN-D4": 62.9, "LC-ωPBE-D3(BJ)": 139.0, "ωB97M-V in C-PCM": 145.6}, "range_over_the_methods_kJ_per_mol": 82.7, "that_range_as_percent_of_ωB97M-V's_barrier": 67, "by_ωB97M-V_it_runs": "from the separate reactants to saddle 1", "its_parts_by_ωB97M-V_kJ_per_mol": {"energy_in_a_vacuum": 99.6, "the_continuum": -21.6, "zero_point_energy": -4.8, "thermal_enthalpy": 2.9, "minus_T_times_entropy": 47.2}, "the_same_rise_by_the_structures'_B3LYP-D4_kJ_per_mol": 84.0}, "rates": [{"celsius": 25, "barrier_by_ωB97M-V_kJ_per_mol": 123.4, "log10_of_the_rate_per_second_with_1_mol_per_L_of_etchant_with_its_parts_together": {"ωB97M-V": -8.8, "PBE0-D3(BJ)": -3.3, "r²SCAN-D4": 1.8, "LC-ωPBE-D3(BJ)": -11.6, "ωB97M-V in C-PCM": -12.7}}, {"celsius": 80, "barrier_by_ωB97M-V_kJ_per_mol": 132.8, "log10_of_the_rate_per_second_with_1_mol_per_L_of_etchant_with_its_parts_together": {"ωB97M-V": -6.8, "PBE0-D3(BJ)": -2.1, "r²SCAN-D4": 2.2, "LC-ωPBE-D3(BJ)": -9.1, "ωB97M-V in C-PCM": -10.1}}], "net_reaction": {"about": "That bond's reaction with the neutral reagent, between separate molecules in the continuum with no explicit water, each at 1 mol/L but for water, which is pure. The path's own products may differ from these, as by taking up water. Against eight measured equilibria, ωB97M-V's net reactions are 28 kJ/mol (109%) too favourable for the four in which HF replaces a borate's OH, and 6 (47%) off on average for the rest.", "smiles": "CC(=O)OO + [GeH3][GeH2][GeH3] >> CC(=O)O + [OH][GeH]([GeH3])[GeH3]", "free_energy_at_25_C_kJ_per_mol": {"ωB97M-V": -354.5, "PBE0-D3(BJ)": -347.7, "r²SCAN-D4": -341.9, "LC-ωPBE-D3(BJ)": -355.8, "CCSD(T)": -361.4, "ωB97M-V in C-PCM": -343.9}, "energy_without_thermal_terms_by_ωB97M-V_kJ_per_mol": -361.9}, "starts_in_the_search": 7627, "doubts": ["Some of these results are doubtful; see the notes after them."], "series": ["Ge–H, with H or GeH₃ on the centre, in which what changes is the number of GeH₃ groups on the centre", "MH–H with two M′H₃ groups, in which what changes is the elements M and M′", "GeH(GeH₃)₂–H with each etchant"], "structures_ang": {"the separate cluster": ["Ge 0.078 -1.775 1.013", "Ge -0.942 0.286 0.205", "Ge 0.616 1.564 -1.163", "H 1.325 -1.458 1.865", "H -0.905 -2.591 1.881", "H 0.518 -2.656 -0.175", "H -2.202 -0.053 -0.624", "H -1.400 1.145 1.406", "H -0.028 2.865 -1.689", "H 1.074 0.728 -2.376", "H 1.867 1.945 -0.344"], "the reactants' complex": ["Ge 0.303 -1.145 2.947", "Ge 0.311 0.900 1.627", "Ge 2.578 1.728 1.309", "H -0.531 1.977 2.349", "O -0.260 -3.113 -0.948", "O -1.200 -2.469 -0.085", "C -1.865 -1.451 -0.673", "C -2.921 -0.914 0.242", "O -1.626 -1.069 -1.802", "F 2.002 0.419 -2.302", "O 1.933 -1.735 -0.656", "O -1.910 1.646 -2.360", "O 0.637 2.374 -2.038", "H 1.155 -2.238 2.268", "H -1.124 -1.695 3.147", "H 0.911 -0.871 4.340", "H -0.334 0.661 0.252", "H 3.491 0.619 0.748", "H 2.606 2.917 0.323", "H 3.176 2.206 2.650", "H 1.938 -0.916 -1.200", "H -3.040 0.161 0.060", "H -2.677 -1.106 1.294", "H -3.867 -1.423 -0.003", "H 1.408 1.257 -2.170", "H 0.584 -2.563 -0.813", "H 2.058 -1.437 0.259", "H -1.920 0.673 -2.219", "H -2.214 1.775 -3.272", "H 0.729 2.707 -1.130", "H -0.328 2.128 -2.146"], "saddle 1": ["Ge -1.776 -1.365 2.927", "Ge -2.258 0.073 1.015", "Ge -2.153 2.455 1.515", "H -1.119 -0.294 -0.095", "O -0.451 -0.411 -1.338", "O 0.429 -0.620 -2.810", "C 1.378 -1.507 -2.687", "C 2.101 -1.761 -3.994", "O 1.680 -2.100 -1.651", "F 1.893 2.388 0.344", "O 1.445 0.729 2.011", "O 1.510 -1.742 1.054", "O -0.009 2.182 -1.573", "H -1.272 -2.743 2.452", "H -0.689 -0.710 3.799", "H -3.053 -1.557 3.769", "H -3.588 -0.308 0.326", "H -3.297 2.811 2.487", "H -0.808 2.791 2.185", "H -2.307 3.302 0.236", "H -0.345 0.596 -1.414", "H 3.179 -1.621 -3.824", "H 1.756 -1.103 -4.800", "H 1.930 -2.812 -4.275", "H 1.688 1.663 1.060", "H 1.424 -0.201 1.634", "H 0.568 0.882 2.398", "H 1.464 -1.809 0.071", "H 0.777 -2.288 1.378", "H -0.768 2.730 -1.319", "H 0.670 2.348 -0.882"]}, "notes_on_the_results": {"doubts": ["The structures' own method gives a barrier 39 kJ/mol lower, so ωB97M-V's own saddle may lie elsewhere."]}, "run_times": ["search by a learned potential (OrbMol-v2) plus a model of solvation (31 atoms): 800 s on 32 vCPUs (AMD EPYC).", "convergence of saddles, with the descents to their ends, by B3LYP-D4 in C-PCM water, in PySCF (31 atoms): 1,480 s on 16 vCPUs (AMD EPYC).", "relaxation of the lowest candidates by B3LYP-D4 in C-PCM water, in PySCF, 2 runs (31 atoms): 658 to 927 s each on 16 vCPUs (AMD EPYC).", "vibrations by B3LYP-D4 in C-PCM water, in PySCF, 3 runs (31 atoms): 1,075 to 1,338 s each on 32 vCPUs (AMD EPYC, Intel Xeon).", "search by a learned potential (OrbMol-v2) plus a model of solvation, 3 runs (11 to 20 atoms): 18 to 1,059 s each on 16 vCPUs (AMD EPYC).", "relaxation of the lowest candidates by B3LYP-D4 in C-PCM water, in PySCF, 5 runs (8 to 20 atoms): 30 to 468 s each on 4 vCPUs (AMD EPYC).", "vibrations by B3LYP-D4 in C-PCM water, in PySCF, 3 runs (8 to 11 atoms): 50 to 227 s each on 4 vCPUs (AMD EPYC).", "vibrations by B3LYP-D4 in C-PCM water, in PySCF, 2 runs (12 to 20 atoms): 214 to 291 s each on 16 vCPUs (AMD EPYC).", "search by a learned potential (OrbMol-v2) plus a model of solvation, 2 runs (8 to 9 atoms): 22 to 279 s each on 4 vCPUs (AMD EPYC).", "def2-TZVPD single points in PySCF, in four functionals in SMD water, and in ωB97M-V also in C-PCM and a vacuum, 3 runs (31 atoms): 936 to 1,091 s each on 8 vCPUs (AMD EPYC).", "def2-TZVPD single points in PySCF, in four functionals in SMD water, and in ωB97M-V also in C-PCM and a vacuum, 5 runs (8 to 20 atoms): 44 to 372 s each on 4 vCPUs (AMD EPYC)."]}